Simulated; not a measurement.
{"material": "amorphous La₇₈Zr₂₂ oxide", "family": "amorphous high-κ oxides", "design": {"base": "La", "second": "Zr", "second_percent": 22, "third": null, "third_percent": 0, "fourth": null, "fourth_percent": 0, "nitrogen": 0}, "nominal_atomic_percent": {"La": 29.89, "O": 61.69, "Zr": 8.43}, "method": "One cell of this glass, which learned potentials quenched from the melt and DFT then relaxed. One cell's values scatter about the glass's. Springs kept the hot anions from pairing. So fast a quench leaves more disorder than a real glass has, and the composition may really crystallise or unmix. VASP then calculated the cells in r²SCAN+rVV10 at one k-point, without spin. A cell counts as relaxed if no force is over 0.15 eV/Å. A learned potential proposes how the ions follow a strain or a field, and directions in which it slides are pinned. That can leave one cell's modulus a fifth too high. The moduli are Voigt's averages, an upper bound. Neighbours are counted within 1.32 times the cation's usual distance to its three nearest anions, and their means are over the cations. The mean bond length averages each kind of bond's median. The formation energy is from the elements' crystals and molecules, whose runs had their own cutoff and k-meshes, with no correction. The electrons' responses are plain r²SCAN's. The spectrum is of independent electrons on a finer mesh, with the empty bands raised by HSE06's shift. Tauc's line is fitted where α is 30,000 to 200,000 per cm, and no gap is given where it ends well below the cells' lowest transitions. The index is at 633 nm, from ε∞ in a finite field, with that spectrum's dispersion.", "check_against_measurements": {"summary": "Against measurements on dense films and bulk glasses of oxides and oxynitrides, this method's mean error, and its root-mean-square error in a change, were: density 1% low and 5% (45 cases); Young's modulus 18% low and 21% (29 cases); index 1% high and 3% (34 cases); dielectric constant κ 3% low and 37% (76 cases); Tauc gap 13% low and 23% (31 cases, and 1 with no value). Over amorphous materials of all sorts, they were 1% high and 2% for 50 bond lengths, and 1% high and 13% for 53 coordination numbers. No formation energy or thermal conductivity was compared.", "properties": {"density": {"bar": "met", "least_change_taken_as_resolved": "12%"}, "Young's modulus": {"bar": "missed, with an error in a change of 21% (23% among films), against a bar of 11% and 64% for predicting no change", "least_change_taken_as_resolved": "26%"}, "refractive index": {"bar": "missed, with an error in a change of 4.1% among films, against a bar of 3.5% and 19% for predicting no change", "least_change_taken_as_resolved": "7%"}, "dielectric constant κ": {"bar": "missed, with an error in a change of 37% (45% among films), against a bar of 15% and 90% for predicting no change", "least_change_taken_as_resolved": "57%"}, "Tauc gap": {"bar": "missed, with an error in a change of 23%, against a bar of 9% and 39% for predicting no change", "least_change_taken_as_resolved": "26%"}, "mean bond length": {"bar": "missed, with an error in a change of 2.7% among films, against a bar of 2% and 22% for predicting no change", "least_change_taken_as_resolved": "4%"}, "mean coordination number": {"bar": "missed, with an error in a change of 13% (15% among films), against a bar of 10% and 69% for predicting no change", "least_change_taken_as_resolved": "17%"}}}, "known_limit": "In the comparison with measurements, five of nine films with much La or Zr had a calculated κ of 1.6 to 1.8 times the measured one, though two of LaLuO₃ had a third too little. So a rise in κ that comes from adding either may not be real.", "atoms_in_the_cell": {"La": 30, "O": 63, "Zr": 9}, "density_g_per_cm3": 6.046, "youngs_modulus_gpa": 86.217, "mean_coordination": 6.41, "mean_bond_length_angstrom": 2.398, "formation_energy_ev_per_atom": -3.673, "static_dielectric_constant": 26.685, "refractive_index": 2.094, "tauc_gap_ev": 5.105, "bulk_modulus_gpa": 82.229, "shear_modulus_gpa": 32.529, "electronic_dielectric_constant": 4.241, "hse06_gap_between_levels_at_gamma_ev": 4.967, "failures": [], "structure_from_the_learned_potential": {"cubic_cell_side_angstrom": 11.802, "positions_angstrom": {"La": [[3.393, 8.7, 5.906], [11.555, 7.049, 11.652], [3.729, 2.781, 9.031], [6.596, 4.101, 7.979], [2.901, 6.324, 9.676], [10.067, 9.03, 2.51], [1.591, 10.02, 2.525], [7.774, 7.815, 11.661], [0.154, 7.188, 4.678], [9.036, 4.995, 2.033], [7.631, 9.698, 5.547], [3.172, 5.035, 5.979], [1.785, 0.632, 5.332], [5.763, 5.012, 11.587], [0.015, 4.653, 7.959], [10.696, 11.105, 10.894], [3.52, 10.95, 8.52], [5.187, 10.021, 3.335], [8.194, 2.139, 10.881], [4.238, 9.343, 11.681], [0.139, 3.584, 4.202], [5.087, 1.406, 0.476], [3.049, 6.419, 1.976], [9.366, 1.497, 7.186], [7.322, 2.163, 3.666], [7.231, 11.0, 9.078], [7.829, 11.362, 1.466], [0.911, 3.643, 0.41], [5.29, 1.267, 6.041], [5.933, 7.627, 8.315]], "O": [[5.318, 9.873, 7.314], [2.56, 10.886, 0.631], [1.535, 9.855, 7.169], [0.501, 7.152, 8.817], [1.74, 5.862, 11.785], [11.217, 10.83, 1.734], [3.157, 10.694, 4.384], [10.778, 3.253, 2.014], [9.259, 0.437, 9.332], [0.39, 1.263, 3.557], [9.482, 0.784, 0.422], [2.064, 2.601, 10.531], [2.447, 2.888, 4.756], [5.843, 2.88, 10.517], [6.527, 11.597, 4.673], [2.799, 1.903, 1.4], [6.254, 9.016, 10.257], [5.694, 8.022, 4.676], [4.788, 3.427, 6.848], [8.793, 3.482, 8.892], [8.986, 9.663, 0.281], [2.236, 4.466, 8.206], [1.287, 11.276, 9.762], [9.622, 7.061, 1.264], [6.799, 6.408, 2.083], [3.298, 0.953, 7.203], [10.84, 9.64, 8.434], [3.912, 0.506, 10.32], [9.59, 7.317, 10.104], [6.729, 1.122, 7.828], [7.996, 8.728, 7.86], [3.606, 8.723, 2.069], [2.975, 8.799, 9.572], [3.882, 6.958, 7.319], [0.081, 9.817, 4.57], [7.859, 3.033, 6.027], [7.121, 2.164, 1.393], [0.484, 7.853, 2.301], [10.491, 3.496, 6.262], [4.536, 5.174, 3.905], [0.253, 9.113, 11.003], [8.279, 4.668, 11.609], [10.25, 8.302, 6.112], [4.729, 5.02, 9.4], [0.816, 5.283, 5.871], [7.13, 5.867, 6.145], [5.504, 10.903, 1.318], [11.635, 0.489, 6.573], [7.722, 4.579, 3.901], [0.216, 1.225, 0.237], [9.659, 5.853, 7.646], [4.987, 2.009, 3.549], [11.05, 4.828, 10.506], [10.202, 5.501, 4.228], [7.937, 9.52, 3.2], [9.254, 11.037, 6.367], [4.276, 4.233, 1.332], [9.145, 0.822, 3.148], [4.382, 6.969, 11.629], [2.445, 7.187, 4.579], [7.244, 6.078, 9.547], [1.722, 4.46, 2.606], [6.914, 0.209, 11.064]], "Zr": [[11.183, 10.342, 6.408], [10.827, 1.079, 2.061], [8.906, 4.806, 5.705], [1.991, 0.618, 11.293], [0.965, 9.112, 9.12], [9.764, 7.893, 8.059], [6.244, 6.141, 4.022], [9.142, 5.234, 9.861], [3.451, 3.139, 2.865]]}}, "structure_relaxed_by_dft": {"cubic_cell_side_angstrom": 11.809, "positions_angstrom": {"La": [[3.401, 8.713, 5.924], [11.557, 7.047, 11.662], [3.74, 2.77, 9.032], [6.601, 4.072, 7.94], [2.917, 6.321, 9.676], [10.074, 9.036, 2.492], [1.597, 10.019, 2.544], [7.766, 7.819, 11.681], [0.164, 7.208, 4.669], [9.036, 4.986, 2.037], [7.644, 9.72, 5.543], [3.179, 5.04, 5.978], [1.765, 0.629, 5.345], [5.77, 4.994, 11.581], [0.031, 4.691, 7.963], [10.694, 11.117, 10.902], [3.511, 10.954, 8.524], [5.183, 10.005, 3.334], [8.177, 2.128, 10.881], [4.23, 9.355, 11.684], [0.159, 3.603, 4.206], [5.087, 1.379, 0.496], [3.069, 6.42, 1.971], [9.405, 1.501, 7.193], [7.321, 2.16, 3.67], [7.214, 11.018, 9.07], [7.852, 11.367, 1.47], [0.918, 3.657, 0.405], [5.237, 1.229, 6.015], [5.943, 7.626, 8.328]], "O": [[5.322, 9.906, 7.312], [2.562, 10.91, 0.652], [1.526, 9.857, 7.187], [0.518, 7.154, 8.843], [1.752, 5.875, 11.787], [11.225, 10.848, 1.747], [3.185, 10.738, 4.414], [10.79, 3.264, 2.026], [9.251, 0.445, 9.331], [0.394, 1.279, 3.56], [9.49, 0.803, 0.426], [2.081, 2.602, 10.555], [2.455, 2.893, 4.766], [5.824, 2.857, 10.546], [6.531, 11.605, 4.656], [2.808, 1.918, 1.407], [6.246, 9.032, 10.256], [5.696, 8.019, 4.684], [4.781, 3.41, 6.833], [8.796, 3.475, 8.889], [8.992, 9.672, 0.268], [2.239, 4.462, 8.207], [1.273, 11.277, 9.789], [9.622, 7.056, 1.269], [6.787, 6.406, 2.08], [3.263, 0.959, 7.227], [10.841, 9.645, 8.451], [3.905, 0.476, 10.33], [9.583, 7.312, 10.108], [6.641, 1.144, 7.836], [8.0, 8.731, 7.853], [3.61, 8.731, 2.07], [2.972, 8.803, 9.573], [3.898, 6.961, 7.317], [0.121, 9.848, 4.591], [7.895, 3.029, 6.024], [7.119, 2.149, 1.396], [0.479, 7.868, 2.303], [10.519, 3.51, 6.256], [4.538, 5.172, 3.902], [0.244, 9.108, 11.021], [8.286, 4.649, 11.61], [10.276, 8.317, 6.115], [4.745, 5.007, 9.38], [0.829, 5.318, 5.869], [7.134, 5.856, 6.146], [5.533, 10.872, 1.314], [11.635, 0.492, 6.595], [7.733, 4.574, 3.902], [0.213, 1.229, 0.236], [9.65, 5.853, 7.646], [4.991, 2.004, 3.531], [11.053, 4.833, 10.506], [10.207, 5.519, 4.224], [7.946, 9.492, 3.204], [9.256, 11.053, 6.374], [4.273, 4.247, 1.328], [9.152, 0.835, 3.147], [4.416, 6.989, 11.613], [2.456, 7.222, 4.576], [7.24, 6.071, 9.575], [1.726, 4.475, 2.611], [6.911, 0.192, 11.067]], "Zr": [[11.187, 10.346, 6.42], [10.839, 1.099, 2.07], [8.93, 4.811, 5.709], [1.988, 0.625, 11.303], [0.96, 9.119, 9.137], [9.769, 7.898, 8.064], [6.251, 6.137, 4.025], [9.141, 5.228, 9.864], [3.452, 3.15, 2.867]]}}, "run_times": ["melt and quench on the learned potential PET-MAD-S 1.6, 3 runs (99 atoms): 3,971 to 5,597 s each on 4 vCPUs (Intel Xeon).", "r²SCAN+rVV10 relaxation in VASP, 6 runs (99 to 102 atoms): 875 to 1,813 s each on 16 vCPUs (AMD EPYC).", "r²SCAN response to a field in VASP, 4 runs (99 to 102 atoms): 2,465 to 5,806 s each on 16 vCPUs (AMD EPYC, Intel Xeon).", "r²SCAN+rVV10 force constants in VASP, 4 runs (99 to 102 atoms): 1,096 to 2,836 s each on 16 vCPUs (AMD EPYC, Intel Xeon).", "r²SCAN+rVV10 elastic constants in VASP, 6 runs (99 to 102 atoms): 1,874 to 5,155 s each on 16 vCPUs (AMD EPYC, Intel Xeon).", "HSE06 levels in VASP, 4 runs (99 to 102 atoms): 515 to 811 s each on 16 vCPUs (AMD EPYC).", "r²SCAN optical spectrum in VASP, 4 runs (99 to 102 atoms): 1,427 to 2,130 s each on 16 vCPUs (AMD EPYC, Intel Xeon).", "melt and quench on the learned potential PET-MAD-S 1.6 (with VASP's single points, to correct its pressure), 3 runs (102 atoms): 8,254 to 13,406 s each on 4 vCPUs (AMD EPYC)."]}